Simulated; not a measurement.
{"formula": "ScWN3", "space_group": "R3c", "property": "point defect", "of": {"defect": "W vacancy"}, "method": {"name": "HSE06 supercell at one k-point, with the atoms held where r²SCAN left them after a search in PBEsol, and corrected for its size", "program": "VASP 6.6.1, with our DFT code for the band gap and the permittivities, and pydefect 0.10.1 for the correction"}, "notes": ["Charges from +2 to −6 were calculated, in a supercell of 80 atoms whose images lie 10.6 Å apart. There, at one mean-value k-point, away from Γ, VASP relaxed 41 defect structures with PBEsol, and then, with r²SCAN, the best at each charge that the defect held. A relaxation stops, often at its first step in the second functional, once it is predicted to gain under 4 meV more in the first or 8 meV in the second, and that gain is counted. One that runs out of steps may have up to 50 meV left. The size correction (after Kumagai and Oba) uses a static permittivity of 23 to 90 by axis.", "Only the nearest neighbours are listed, so longer bonds may be left out.", "The remaining notes are on the crystal's structure and ground state.", "The gap in r²SCAN is typically 20 to 30% too narrow, by our tests.", "With spin–orbit coupling a gap in r²SCAN is usually too narrow, so it needn't be nearer the real one than the gap without."], "caution": "Some of these results are doubtful; see the notes after them.", "values": {"host_band_gap_eV": 2.44, "stable_charges": [2, -6], "further_charges_may_be_stable": true, "transition_levels": [{"charges": "+2/-6", "above_valence_band_eV": 1.93, "below_conduction_band_eV": 0.51}]}, "structure": {"cell": {"a": 5.318, "c": 14.16}, "sites": [["Sc", "6a", 0, 0, 0], ["W", "6a", 0, 0, 0.2207], ["N", "18b", 0.0545, 0.3402, 0.2782]], "relaxed_in": "r²SCAN", "starting_structure": "a calculated one from the Alexandria database"}, "ground_state": {"method": "r²SCAN", "program": "our DFT code", "energy_above_hull_meV_per_atom": 49, "magnetic_order": "none"}, "notes_on_the_results": {"notes": ["VASP then ran HSE06 on nine of the defect's structures and on the perfect cell, with the atoms held. Those are the states that were stable in r²SCAN or might become so, and the hybrid hasn't tested any other charge. The valence-band top is the perfect cell's highest level, moved by r²SCAN's step from its k-point to the true top, and the gap of 2.4 eV is HSE06's by our DFT code. These values leave out spin–orbit coupling, which narrows the ground state's gap by 0.11 eV.", "As the Fermi level rises through the gap, the defect's charge goes from +2 to −6. (+2/−6) lies 1.93 eV above the valence-band top and 0.51 eV below the conduction-band bottom. It takes more than one electron at once (negative U), and there the charge +1 lies 0.42 eV higher, 0 lies 0.22 eV higher, −1 lies 1.85 eV higher, −2 lies 1.65 eV higher, −3 lies 1.14 eV higher, −4 lies 0.47 eV higher and −5 lies 0.85 eV higher.", "Counting from the valence-band top, the study from r²SCAN's energies, in the same gap, has (+2/−6) at 1.82 eV.", "At a charge of −6, its 6 nearest N (at first 1.87 to 2.24 Å away) move about 0.2 Å outwards. At a charge of +2, one N atom nearby moves 2.3 Å, into the empty site, and then has 2 N at 1.18 Å.", "At a charge of +1, HSE06 leaves a force of 1.1 eV/Å, net of any in the perfect cell, on an atom of a localised state that misses being stable by 0.42 eV, so that state might gain up to some tenths of an eV by relaxing.", "At a charge of −4 or above, the vacancy's holes can bond the anions around it in many ways. So further starting structures brought those anions together, or moved one towards the empty site. The most promising new structures, if any, were also relaxed in r²SCAN, and count where it finds them clearly lower. A still lower one isn't ruled out. At a charge of −6 the correction for the cell's size is 1.2 eV. It takes the charge as a point, and hasn't been tested here at so high a charge, so what rests on that state is less sure than usual.", "The study in r²SCAN has these doubts, which the hybrid hasn't tested. With the Fermi level at the valence-band top, N on W's site and a distant vacancy of N together cost 4.2 eV less, so there this vacancy may turn into such a pair. With the Fermi level at the valence-band top, Sc on W's site and a distant vacancy of Sc together cost 2.1 eV less, so there this vacancy may turn into such a pair.", "HSE06 often makes so wide a gap too narrow, by a few tenths of an eV or, in the widest, by over 2 eV, so levels may lie further from one edge or both than is given, and one just inside the true gap may be missed."], "on_the_method": {"known_error": "This sort of defect wasn't checked systematically, but donors' levels deeper than 0.1 eV were 0.3 eV from measured ones on average, and anion vacancies' 0.5 eV."}}, "run_times": {"this_property": ["Our DFT code, r²SCAN single point (10 atoms, 108 k-points): 9 s on 4 vCPUs (AMD EPYC).", "Our DFT code, HSE06 single point with band energies (10 atoms, 108 k-points, bands at 4 k-points): 41 s on 16 vCPUs (AMD EPYC).", "Our DFT code, r²SCAN single point with band energies (10 atoms, 196 k-points, bands at 4 k-points): 10 s on 4 vCPUs (AMD EPYC).", "Our DFT code, r²SCAN DFPT Γ-point phonons, permittivity and Born charges with their ground state (10 atoms, 5×5×5 k-mesh, further k-points of its own for the field's response): 23 s on 16 vCPUs (AMD EPYC).", "pydefect, finite-size charge corrections, 56 runs: 2 to 3 s each on 4 vCPUs, summing to 2.2 min.", "Its runs, timed or not, include those on the perfect crystal, and the semilocal search for the defect's structures."]}}